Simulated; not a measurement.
{"formula": "Au8In2Al", "space_group": "Immm", "property": "electric field gradients and quadrupole couplings", "method": {"name": "r²SCAN", "program": "dft", "known_error": "These runs use's own PAW data, which differ from the ground state's."}, "notes": ["The gradients are for atoms at rest. Vzz is the tensor's principal value of largest size. A coupling is the size of eQVzz/h, for the isotope's tabulated quadrupole moment Q (Stone, IAEA, INDC(NDS)-0833, 2021). A site's number counts its element's sites in the structure's order.", "Spin–orbit coupling is left out, which can move the gradients at and beside Au and In. In our tests it moved some heavy elements' by next to nothing, and Bi's in Bi₂Se₃ by over half."], "caution": "Some of these results are doubtful; see the notes after them.", "values": {"sites": {"Au1": {"Vzz_1e21_V_per_m2": 18.5, "asymmetry": 0.09, "Vzz_axis": "along b", "isotope": "197Au", "quadrupole_coupling_size_MHz": 245, "highest_NQR_line_MHz": 123}, "Au2": {"Vzz_1e21_V_per_m2": -5.81, "asymmetry": 0.18, "Vzz_axis": "along c", "isotope": "197Au", "quadrupole_coupling_size_MHz": 76.9, "highest_NQR_line_MHz": 38.7}, "Au3": {"Vzz_1e21_V_per_m2": 11.1, "asymmetry": 0.32, "Vzz_axis": "at 84° to its shortest bond (to Al)", "isotope": "197Au", "quadrupole_coupling_size_MHz": 147, "highest_NQR_line_MHz": 74.8}, "In": {"Vzz_1e21_V_per_m2": -10.7, "asymmetry": 0.05, "isotope": "115In", "quadrupole_coupling_size_MHz": 199, "highest_NQR_line_MHz": 33.2}, "Al": {"Vzz_1e21_V_per_m2": 2.44, "asymmetry": 0.84, "isotope": "27Al", "quadrupole_coupling_size_MHz": 8.66, "highest_NQR_line_MHz": 2.35}}}, "structure": {"cell": {"a": 4.501, "b": 6.744, "c": 13.467}, "sites": [["Au", "4g", 0, 0.2352, 0], ["Au", "4i", 0, 0, 0.1859], ["Au", "8l", 0, 0.2346, 0.3658], ["In", "4j", 0.5, 0, 0.3238], ["Al", "2b", 0, 0.5, 0.5]], "relaxed_in": "r²SCAN", "starting_structure": "a calculated one from the Alexandria database"}, "ground_state": {"method": "r²SCAN", "program": "dft", "energy_above_hull_meV_per_atom": 18, "magnetic_order": "none"}, "notes_on_the_results": {"notes": ["By Löwdin's projections in the DFT code, Au1's d orbitals hold 9.70 electrons, and dxy + dx²−y² − (dxz + dyz)/2 − dz² is −0.03, with z along the axis of Vzz; Au2's d orbitals hold 9.72 electrons, and dxy + dx²−y² − (dxz + dyz)/2 − dz² is +0.02, with z along the axis of Vzz; Au3's d orbitals hold 9.69 electrons, and dxy + dx²−y² − (dxz + dyz)/2 − dz² is −0.07, with z along the axis of Vzz. These counts move charge from anions to cations, so they compare only between sites with like neighbours, and to about 0.03 electron. A positive imbalance makes Vzz more positive, but uneven p orbitals, which aren't counted, often outweigh it.", "The gradient at Au1, Au2 and Au3 is less sure than the known error says. Those of linear gold(I) were 11 to 38% too small, and those of square-planar gold(III) up to 1.9 mm/s off, most of all where the measured one is near zero.", "At In and Al, a coarser mesh of k-points may change the gradient by up to a quarter, or by 0.04 × 10²¹ V/m² where it is small.", "Where the asymmetry is near 1, Vzz's sign and axis say little.", "The remaining notes are on the crystal's structure and ground state.", "Started from a learned potential's guess instead, DFT relaxes the crystal into another form, with space group Immm and 18.91 Å³ per atom, which is 5 meV per atom lower."]}, "run_times": {"this_property": ["r²SCAN single point with electric field gradients (11 atoms, 960 k-points): 57 s on 4 vCPUs (Intel Xeon).", "r²SCAN single point with electric field gradients on a coarser k-mesh as a check (11 atoms, 432 k-points): 56 s on 4 vCPUs (Intel Xeon).", "r²SCAN single point (11 atoms, 432 k-points): 38 s on 4 vCPUs (AMD EPYC).", "Together these used 10 vCPU-minutes."]}}